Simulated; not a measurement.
{"formula": "PbSe", "space_group": "Cmcm", "property": "Raman spectrum", "method": {"name": "harmonic modes at Γ, from force constants by displacements in r²SCAN+rVV10, and Born charges and Raman tensors by perturbation theory in r²SCAN, with Placzek's formula for a powder's areas at 532 nm and 300 K, off resonance", "program": "The DFT code, with our own scripts for the modes, their symmetries and their areas", "known_error": "In our tests on 40 insulators, half of 110 measured Raman lines were met within 1.4%, and nine in ten within 7%; the line of largest area was the one that is measured strongest in 8 of 10 crystals (whose spectra we took from memory), and no efficiency was set against a measured one."}, "notes": ["Strongest means of largest area. Widths aren't calculated, and a narrow line may stand taller.", "Only a few kinds of bond are examined in naming a mode's motion, so it may also stretch others.", "Wavevectors q are in the reciprocal axes of the conventional cell. After ≡ comes the shortest equivalent one.", "The vibrations are calculated without spin–orbit coupling, which can shift them with such heavy atoms.", "The remaining notes are on the crystal's structure and ground state.", "A real form can lie above another if it is made at high pressure or temperature. DFT can also misrank two forms, as r²SCAN puts rutile above anatase, and hcp Co above bcc.", "Without spin–orbit coupling, the gap in r²SCAN+rVV10 of a compound of Pb, Bi or Po can be far wider than the real one, as it is in PbTe and Bi₂Te₃.", "With spin–orbit coupling a gap in r²SCAN+rVV10 is usually too narrow, so it needn't be nearer the real one than the gap without."], "caution": "Some of these results are doubtful; see the notes after them.", "structure": {"cell": {"a": 4.276, "b": 11.998, "c": 4.431}, "sites": [["Pb", "4c", 0, 0.1284, 0.25], ["Se", "4c", 0, 0.3624, 0.25]], "relaxed_in": "r²SCAN+rVV10", "starting_structure": "a calculated one from the Materials Project"}, "values": {"lines_allowed_by_symmetry": 6, "strongest_line_cm-1": 144, "strongest_line_percent_of_area": 84, "strongest_line_efficiency_1e-9_per_cm_per_sr": 40000, "total_efficiency_1e-9_per_cm_per_sr": 47000, "lines": [{"frequency_cm-1": 28, "symmetry": "B1g", "area_percent_of_strongest": null, "kinetic_energy_and_motion": "Pb 99%"}, {"frequency_cm-1": 39, "symmetry": "B3g", "area_percent_of_strongest": null, "kinetic_energy_and_motion": "Pb 97%"}, {"frequency_cm-1": 58, "symmetry": "Ag", "area_percent_of_strongest": 13, "kinetic_energy_and_motion": "Pb 77%, Se 23%"}, {"frequency_cm-1": 94, "symmetry": "B3g", "area_percent_of_strongest": 3, "kinetic_energy_and_motion": "Se 97%; stretches Pb–Se"}, {"frequency_cm-1": 98, "symmetry": "B1g", "area_percent_of_strongest": 3, "kinetic_energy_and_motion": "Se 99%; stretches Pb–Se"}, {"frequency_cm-1": 144, "symmetry": "Ag", "area_percent_of_strongest": 100, "kinetic_energy_and_motion": "Se 77%, Pb 23%"}], "optical_modes_by_where_symmetry_allows_them": {"Raman": "2Ag + 2B1g + 2B3g", "infrared": "B1u + B2u + B3u"}, "mean_electronic_permittivity": 15.14}, "measured": ["Measured on PbSe (Fm-3m): electronic permittivity 22.9.", "Measured on PbSe (Fm-3m): electronic permittivity 25.", "Measured on PbSe (Fm-3m): electronic permittivity 22.9 (low temperature)."], "ground_state": {"method": "r²SCAN+rVV10", "program": "dft", "energy_above_hull_meV_per_atom": 35, "magnetic_order": "none"}, "notes_on_the_results": {"notes": ["Its lines under 50 cm⁻¹ aren't counted among the strongest, in the shares or in the efficiencies. They lie close to the laser's own line, and their areas go nearly as the inverse square of an unsure frequency. As calculated, and in percent of the strongest line above 50 cm⁻¹, those areas are under 1 at 28 and 2 at 39 cm⁻¹.", "In the vibration at 144 cm⁻¹, with the largest move of an atom taken as 0.1 Å, the first-order changes of length include 0.00 to +0.13 Å for Pb–Se (2.81 to 3.08 Å long, and changing most at 2.81).", "With a least direct gap of only 1.17 eV in r²SCAN+rVV10, the Raman strengths are rough, and in our test a gap of 1.2 eV gave ZnO the wrong strongest line. They grow fast as a gap narrows, so any error in the gap shows in them, and a laser of 2.33 eV that is near the real gap, or above it, gives other strengths, by resonance.", "The lowest frequency is too near zero to tell whether the crystal would distort, since for such a vibration a real one under 20 cm⁻¹ can't be told from an imaginary one.", "The polar mode at 19 cm⁻¹ is so soft that a small error in the forces would move it far.", "Its harmonic spectrum, by frozen waves, has a mode of 11i cm⁻¹ at the zone-boundary point q = (1, 0, 0) ≡ (0, 1, 0), so the crystal may distort at 0 K, and all of this is for the undistorted structure.", "The remaining notes are on the crystal's structure and ground state.", "The crystal lies 35 meV per atom above another structure of this formula, a measured one (COD 9011360) in space group Fm-3m."]}, "run_times": {"this_property": ["r²SCAN+rVV10 finite-difference Γ-point phonons with their ground state (4 atoms, 200 k-points): 11 s on 16 vCPUs (AMD EPYC).", "r²SCAN+rVV10 finite-difference Γ-point phonons with their ground state (4 atoms, 864 k-points): 5 s on one H100 GPU.", "r²SCAN DFPT permittivity and Born charges with their ground state (4 atoms, 200 k-points, 1,890-point k-mesh for the density and further k-points of its own for the field's response): 3.9 min on 4 vCPUs (AMD EPYC).", "r²SCAN DFPT Raman tensors and χ⁽²⁾ with their ground state (4 atoms, 180 k-points, 1,584-point k-mesh for the density and further k-points of its own for the field's response): 5.2 min on 16 vCPUs (AMD EPYC).", "Together these used 1.7 vCPU-hours and 5 s of an H100."]}}